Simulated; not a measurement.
{"formula": "Mn2AlCr3S8", "space_group": "R-3m", "property": "phonon spectrum", "method": {"name": "harmonic phonons by finite displacements in r²SCAN", "program": "The DFT code for the forces and phonopy 4.13 for the interpolation, with our own scripts for the force constants and sums", "known_error": "In our tests of r²SCAN on magnetic insulators, mostly with a U, the highest optical frequency at Γ, without any longitudinal shift, was typically 1% from the measured one and at worst 35% (17 crystals), and the entropy, which lacks the spins' part, up to 22% too low (4)."}, "notes": ["The force constants are from frozen waves at 4 distinct wavevectors, on a superlattice that is at least 14 Å across.", "The LO–TO splitting is from Born charges and ε∞ found by perturbation theory with PBEsol+U, on the crystal as relaxed in PBEsol+U, with a U of 2.8 eV on Cr and 3.9 eV on Mn, so the longitudinal modes and the highest frequency are less sure than the rest.", "The optical frequencies at Γ are without the shift of the longitudinal modes.", "The sums over the modes are given whether or not the crystal survives to each temperature, and leave out anharmonicity, thermal expansion and the spins' part.", "An instability between the calculated wavevectors could be missed, as could a weak one to a uniform strain.", "The Debye temperature is that of a Debye spectrum with the same mean frequency, and can lie far from the usual one, which rests on the sound waves.", "The dispersion's lines are in the reciprocal axes of the conventional cell, and run from Γ up to the wave that doubles the primitive cell. A point with * is interpolated, which is least sure for the lowest branches, and can make a real mode imaginary. At ζ = 0 the longitudinal modes have their shift for that direction.", "Wavevectors q are in the reciprocal axes of the conventional cell.", "The remaining notes are on the crystal's structure and ground state.", "r²SCAN can choose the wrong magnetic order, or give one to a crystal that really has none."], "caution": "The crystal's structure or ground state is in some doubt; see the notes after the results.", "values": {"has_imaginary_modes": false, "highest_frequency_cm-1": 402, "optical_frequencies_at_gamma_cm-1": [133, 133, 134, 135, 137, 137, 141, 141, 141, 205, 205, 220, 220, 234, 246, 246, 266, 282, 282, 283, 283, 288, 294, 294, 302, 307, 307, 314, 314, 316, 324, 342, 342, 349, 361, 376, 376, 378, 386], "highest_longitudinal_frequency_at_gamma_cm-1": 398, "frequencies_at_zone_boundary_cm-1": {"q = (0, 0, 3/2)": [67, 67, 103, 103, 122, 136, 139, 139, 149, 172, 177, 177, 203, 209, 209, 234, 234, 249, 249, 253, 268, 268, 268, 282, 282, 289, 295, 295, 310, 310, 315, 315, 318, 321, 346, 346, 352, 352, 365, 381, 389, 402], "q = (1/2, 0, 1/2)": [72, 72, 100, 102, 126, 136, 138, 139, 155, 169, 178, 186, 190, 192, 192, 232, 232, 239, 250, 250, 269, 275, 280, 280, 284, 298, 299, 302, 306, 308, 308, 309, 317, 342, 344, 346, 353, 354, 357, 381, 385, 399], "q = (0, 1/2, 1)": [96, 97, 98, 101, 139, 141, 144, 148, 170, 171, 172, 172, 178, 195, 202, 217, 234, 237, 245, 250, 263, 277, 279, 280, 281, 293, 300, 304, 306, 311, 313, 316, 332, 339, 340, 348, 352, 354, 363, 366, 380, 387]}, "dispersion_cm-1": {"(ζ, 0, 0)": {"ζ = 0": [0, 0, 0, 133, 134, 135, 135, 137, 137, 141, 141, 141, 205, 206, 220, 220, 235, 246, 246, 266, 282, 283, 283, 283, 288, 294, 295, 302, 307, 310, 314, 316, 324, 331, 342, 342, 349, 361, 376, 378, 386, 394], "ζ = 3/4*": [64, 84, 105, 112, 131, 132, 138, 144, 145, 153, 157, 181, 198, 213, 220, 228, 230, 241, 246, 251, 256, 272, 278, 285, 291, 292, 297, 299, 307, 307, 311, 311, 319, 334, 345, 346, 353, 359, 367, 379, 385, 391], "ζ = 3/2": [96, 97, 98, 101, 139, 141, 144, 148, 170, 171, 172, 172, 178, 195, 202, 217, 234, 237, 245, 250, 263, 277, 279, 280, 281, 293, 300, 304, 306, 311, 313, 316, 332, 339, 340, 348, 352, 354, 363, 366, 380, 387]}, "(ζ, ζ, 0)": {"ζ = 0": [0, 0, 0, 133, 134, 135, 135, 137, 137, 141, 141, 141, 205, 206, 220, 220, 235, 246, 246, 266, 282, 283, 283, 283, 288, 294, 295, 302, 307, 310, 314, 316, 324, 331, 342, 342, 349, 361, 376, 378, 386, 394], "ζ = 1/3*": [87, 99, 105, 108, 131, 134, 142, 144, 149, 163, 174, 181, 186, 204, 205, 222, 228, 235, 247, 249, 258, 270, 281, 283, 290, 298, 300, 303, 304, 308, 309, 315, 328, 337, 344, 346, 348, 358, 360, 381, 383, 384], "ζ = 1/2": [96, 97, 98, 101, 139, 141, 144, 148, 170, 171, 172, 172, 178, 195, 202, 217, 234, 237, 245, 250, 263, 277, 279, 280, 281, 293, 300, 304, 306, 311, 313, 316, 332, 339, 340, 348, 352, 354, 363, 366, 380, 387]}, "(0, 0, ζ)": {"ζ = 0": [0, 0, 0, 133, 133, 134, 135, 137, 137, 141, 141, 141, 205, 205, 220, 220, 235, 246, 246, 268, 282, 282, 283, 283, 288, 294, 294, 302, 307, 307, 314, 314, 316, 342, 342, 347, 349, 376, 376, 378, 381, 398], "ζ = 3/4*": [40, 40, 92, 119, 119, 128, 138, 138, 139, 148, 159, 159, 209, 209, 228, 228, 243, 247, 247, 248, 271, 271, 277, 288, 288, 295, 295, 297, 307, 307, 312, 313, 313, 334, 343, 343, 361, 367, 367, 379, 386, 400], "ζ = 3/2": [67, 67, 103, 103, 122, 136, 139, 139, 149, 172, 177, 177, 203, 209, 209, 234, 234, 249, 249, 253, 268, 268, 268, 282, 282, 289, 295, 295, 310, 310, 315, 315, 318, 321, 346, 346, 352, 352, 365, 381, 389, 402]}}, "density_of_states": {"bin_width_cm-1": 25, "percent_of_modes": [0, 0, 2, 3, 5, 12, 5, 5, 5, 9, 6, 11, 14, 9, 7, 7, 0]}, "mean_frequency_cm-1": 249, "mean_frequency_by_element_cm-1": {"Mn": 175, "Al": 279, "Cr": 236, "S": 268}, "debye_temperature_of_the_mean_frequency_K": 477, "widest_gap_cm-1": 0, "zero_point_energy_meV_per_atom": 46.3, "vibrational_free_energy_meV_per_atom": {"50 K": 46, "100 K": 44, "200 K": 33, "298 K": 13, "600 K": -91, "1000 K": -286}, "vibrational_entropy_J_per_K_mol_atoms": {"50 K": 1.2, "100 K": 5.6, "200 K": 15.9, "298 K": 24.1, "600 K": 40.4, "1000 K": 52.9}, "isochoric_heat_capacity_J_per_K_mol_atoms": {"50 K": 3.1, "100 K": 10.3, "200 K": 18.9, "298 K": 21.9, "600 K": 24.1, "1000 K": 24.6}, "isochoric_specific_heat_at_298_K_J_per_g_K": 0.558, "mean_on_site_force_constant_N_per_m": {"Mn": 119, "Al": 137, "Cr": 194, "S": 149}, "rms_displacement_along_one_axis_at_298_K_Å": {"Mn": 0.089, "Al": 0.087, "Cr": 0.076, "S": 0.082}, "rms_displacement_along_one_axis_at_0_K_Å": {"Mn": 0.046, "Al": 0.052, "Cr": 0.041, "S": 0.048}, "rms_displacement_by_axis_at_298_K_Å": {"Mn": {"c": 0.089, "perpendicular to c": 0.089}, "Al": {"c": 0.08, "perpendicular to c": 0.09}, "Cr": {"c": 0.076, "perpendicular to c": 0.076}, "S": {"c": 0.08, "perpendicular to c": 0.082}}}, "structure": {"cell": {"a": 7.162, "c": 17.458}, "sites": [["Mn", "6c", 0, 0, 0.3757], ["Al", "3a", 0, 0, 0], ["Cr", "9d", 0.5, 0, 0.5], ["S", "6c", 0, 0, 0.2383], ["S", "18h", 0.1518, 0.8482, 0.0864]], "relaxed_in": "r²SCAN", "starting_structure": "a calculated one, made by putting other elements into a structure from the Materials Project or the Crystallography Open Database and relaxing it with the learned potential PET-OMat"}, "ground_state": {"method": "r²SCAN", "program": "dft", "energy_above_hull_meV_per_atom": 0, "magnetic_order": "antiferromagnetic"}, "notes_on_the_results": {"notes": ["The zone's boundary is listed only where a wave doubles the cell. The softest mode there has 45% of its kinetic energy on S, 39% on Cr and 16% on Mn, and moves the atoms mostly perpendicular to c.", "The spectrum has no gap wider than 6 cm⁻¹.", "The forces are those of its calculated antiferromagnetic order at 0 K.", "The remaining notes are on the crystal's structure and ground state.", "Without a U, the gap in r²SCAN of a compound with moments on an open d shell can be several times too narrow."]}, "run_times": {"this_property": ["r²SCAN single point, 49 runs (spin-polarised): from 11 s (28 atoms, 64 k-points) to 74 s (56 atoms, 32 k-points) on 16 vCPUs, summing to 43 min.", "PBEsol+U single point (28 atoms, 25 k-points, spin-polarised): 17 s on 4 vCPUs (AMD EPYC).", "PBEsol+U single point (28 atoms, 108 k-points, spin-polarised): 10 s on 16 vCPUs (AMD EPYC).", "PBEsol+U relaxation (28 atoms, 25 k-points, spin-polarised, 5 steps): 11 s on 16 vCPUs (AMD EPYC).", "PBEsol+U single point with band energies, 3 runs (28 atoms, 108 k-points, spin-polarised): from 17 s (bands at 22 k-points) to 22 s (bands at 27 k-points) on 16 vCPUs (AMD EPYC), summing to 57 s.", "PBEsol+U DFPT permittivity and Born charges with their ground state (28 atoms, 32 k-points, further k-points of its own for the field's response, spin-polarised): 69 s on 16 vCPUs (AMD EPYC).", "phonopy, phonon spectrum and thermal properties from given force constants (14 atoms): 2 s on 4 vCPUs (AMD EPYC).", "phonopy, phonon density of states from given force constants (14 atoms): 2 s on 4 vCPUs (AMD EPYC).", "phonopy, phonon dispersion from given force constants (14 atoms): 1 s on 4 vCPUs (AMD EPYC).", "Together these used 12 vCPU-hours."]}}